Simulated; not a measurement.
{"formula": "FeCo2Zn", "space_group": "P4/mmm", "property": "magnetic ground state among collinear orders", "method": {"name": "r²SCAN", "program": "dft", "known_error": "On metals of V to Ni other than oxides and halides in our tests, it told rightly whether a magnet has a net moment or is an antiferromagnet in 82 of 96, made strong magnets' net moments 14% too large on average, and gave moments to 13 of 22 that have no magnetic order. Its competing phases and elements may have used any of our builds. Put on one zero, their energies agreed within 0.13 meV per atom in nine of ten, but about one magnetic run in fifty ended in another state."}, "notes": ["The moments are spins alone, and a site's is that within a sphere whose radius is about 0.4 of its atom's shortest bond.", "r²SCAN puts the magnetic metals Cr, Fe and Co too low in energy beside many of their compounds, so one that has been made can seem unstable, most of all where that element is among its competing phases.", "Plain r²SCAN's moments in the antiferromagnetic metals that we tested were about right where the measured ones are large, but 1 to 2 μB too high where those are about 2 μB or less. Plain r²SCAN also gives moments, small or large, to many metals that have no magnetic order."], "caution": "Some of these results are doubtful; see the notes after them.", "values": {"magnetic_order": "antiferromagnetic", "kind_of_order_is_decided_in_this_method": true, "net_moment_μB_per_formula_unit": 0.0, "site_moments_μB": {"Fe": [2.98, -2.98], "Co": [1.61, -1.61]}, "list_of_orders": [{"order": "the ground state's order (spins opposed in none of the Co–Fe pairs at 2.42 Å, none of the Co–Co pairs at 2.72 Å and all at 3.03 Å)", "energy_meV_per_magnetic_atom": -17.9}, {"order": "parallel spins", "energy_meV_per_magnetic_atom": 0}, {"order": "spins opposed in half of the Co–Fe pairs at 2.42 Å, none of the Co–Co pairs at 2.72 Å and all at 3.03 Å", "energy_meV_per_magnetic_atom": 247}]}, "structure": {"cell": {"a": 2.856, "c": 5.672}, "sites": [["Fe", "1a", 0, 0, 0], ["Co", "2h", 0.5, 0.5, 0.2391], ["Zn", "1b", 0, 0, 0.5]], "relaxed_in": "r²SCAN", "starting_structure": "a calculated one from the Alexandria database"}, "ground_state": {"method": "r²SCAN", "program": "dft", "energy_above_hull_meV_per_atom": 57}, "notes_on_the_results": {"notes": ["By their coarse meshes of k-points, the list's energies can be several meV off.", "Spins are parallel out to 2.86 Å, and opposed in all of the Co–Co pairs at 2.96 Å and in none at 3.94 Å. The spins form (001) layers 1.4 to 3.0 Å apart, three up and three down.", "This is the lowest state found from 14 collinear starts. The list's distances and energies, per Fe or Co atom, are from rougher runs with fewer k-points, on the structure relaxed from parallel spins. With the two compared states relaxed and with the full k-points, this state lies 19.4 meV per Fe or Co atom below parallel spins. The list leaves out further states, from +249 up."]}}